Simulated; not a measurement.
{"title": "Electromigration: the electrons' wind on dissolved Ni as it jumps into a vacancy of W", "method": "Plane-wave PAW DFT, at 570 eV with a Fermi–Dirac smearing of 0.1 eV and no spin–orbit coupling, in a cell of 64 sites at the cold lattice. r²SCAN relaxed this named jump's ends, from shaken starts, and its path, by a nudged elastic band of five images, and searched its start and top for lower electronic states. Other routes through the crystal weren't searched here. On a spline through that band, and with no further relaxation, 17 images (half of them by symmetry) gave self-consistent Hamiltonians on 5×5×5 k-points, which the program projected on s, p and d orbitals on 2×2×2. The highest energy is that of a parabola through the top three. The wind is from our own script, and not from that program. It sets each Hamiltonian into the infinite crystal, solves for the scattered waves at the Fermi level (broadened by 0.06 eV) to all orders, fills them as a current would with one relaxation time for all, in both spins, and sums their work on the atom and its yielding neighbours. Between images it interpolates the Hamiltonians by a cubic, and takes more points of that wherever the force peaks. PBEsol and RPBE take the same path, scaled to each one's own volume of the crystal, and start from the same spin state. This is a jump in the bulk, whereas atoms in a thin line mostly move along its boundaries and faces.", "our tests": "From cells of 64 sites to ones of 108 or 125, r²SCAN's K changed by 1 to 11% for the own atoms of Al, Cu and Mo, by 9 µΩ·cm (over half of a value near zero) for Rh's, and by 40% for Ni in NiAl. From about 100 sites to twice as many, it changed by 7% for that jump and by 4% for one of Al in CuAl2. Twice as many images changed it by 2% or less for Mn in Cu and Nb in Al3Nb, by 3 and 12 µΩ·cm (17% and nearly all, of values near zero) for Ir in IrAl and Rh in RhSi, and by 6 to 48% for Co in Cu, Rh, Ir, W and Co2Si, whose electronic state seems to switch on the way. A band of 11 images changed it by at most 5% in five crooked jumps, and twice the broadening raised Mo's by 11%. On unrelaxed jumps in PBEsol, a rough second route through the program's own linear response gave the force at the top within about 15% in Cu and Al and 35% in Mo. The single relaxation time is untested, and matters most where electrons and holes nearly cancel.", "lab check": "This method missed its lab check. Against 14 firmly measured effective charges times resistivities, nearly all in noble or simple metals, the main method had the wrong sign in 1 (sodium, whose cold cell distorted), and erred by a factor of 1.7 on average, with a wrong sign counted as tenfold. Against 14 less certain ones it had the wrong sign in 4, and the factor was 3.3. In transition metals its sign was wrong in 3 of 4. Most measurements include the direct force, and laboratories differ severalfold. We found none for Ru, Mo, Rh, Ir, W or a compound.", "host": {"formula": "W", "structure": "bcc", "space group": "Im-3m (229)", "a, b and c in r²SCAN, Å": [3.169, 3.169, 3.169]}, "jump": {"sites": "from the W site to another", "length, Å": 2.74, "in units of a, b and c": [0.5, 0.5, 0.5]}, "result": {"about": "K is the current's work over the whole jump, divided by the jump's length, the charge e and the current density. It's negative where the atom is pushed along the electrons' flow, towards the anode, and K over the metal's resistivity is the wind's part of this jump's effective charge Z*. The field's direct force isn't in it. An element's measured Z* combines all the jumps that carry it through the crystal, and a solute's also has the flow of vacancies around it.", "the wind's coefficient K, in µΩ·cm, for a current along the jump": {"r²SCAN": -244, "PBEsol": -193, "RPBE": -225}, "K with the Fermi level 0.05 eV lower and higher, in r²SCAN": [-256, -225], "direction": "As calculated, with the current along the jump, the wind pushes it along the electrons' flow in each method, and their range is 23% of their mean. K's real sign may be the opposite, since this method often had the wrong sign against the few, uncertain measurements in transition metals. This record's doubts may reach the sign too.", "the size of its mean force at 10 MA/cm², in r²SCAN, eV/µm": 0.24, "the highest energy over the start, with no current, eV": {"r²SCAN": 0.82, "PBEsol": 0.69, "RPBE": 0.68}, "rates": {"about": "The common logarithm of (kT/h) exp(−E/kT), per second, for this jump once the vacancy is there, with the highest energy as E. The prefactor is assumed, so it may be a power of ten or two off. In our tests, larger cells changed such barriers by up to 7%, or by up to about 2.5 powers of ten at 105 °C.", "105 °C": {"r²SCAN": 2.0, "PBEsol": 3.7, "RPBE": 3.8}, "400 °C": {"r²SCAN": 7.0, "PBEsol": 8.0, "RPBE": 8.1}}}, "along the path, in r²SCAN": {"the atom's progress along the jump at each image, Å": [0.01, 0.18, 0.35, 0.52, 0.69, 0.86, 1.03, 1.2, 1.37, 1.54, 1.71, 1.88, 2.05, 2.22, 2.39, 2.56, 2.73], "energy at each image, eV": [0.0, 0.03, 0.09, 0.2, 0.34, 0.5, 0.66, 0.78, 0.82, 0.78, 0.66, 0.5, 0.34, 0.2, 0.09, 0.03, 0.0], "K in each stretch between images, µΩ·cm": [-210, -281, -322, -312, -249, -194, -180, -220, -221, -179, -194, -250, -311, -322, -282, -209], "its nearest atoms in r²SCAN, Å": {"at the start": ["3 W at 2.72", "3 W at 2.73", "1 W at 2.75", "1 W at 3.10", "2 W at 3.11", "1 W at 3.14", "2 W at 3.15"], "at the top": ["6 W at 2.63"]}, "its moment at each image, μB": [0.0, 0.0, 0.0, 0.0, 0.0, 0.0, 0.1, 0.6, 0.7, 0.6, 0.1, 0.0, 0.0, 0.0, 0.0, 0.0, 0.0], "the whole defect's resistivity, µΩ·cm per at.%": {"by our script, with Ziman's formula, along the jump": {"at the start": 14.2, "at the middle image": 18.6}}}, "doubts": ["Some of these results are doubtful; see the notes after them."], "series": ["The electrons' wind on dissolved Ni in conductors for wiring", "The electrons' wind on atoms that jump 2.74 Å into a vacancy of W"], "structures, in r²SCAN": {"crystal": {"primitive vectors, Å": [[-1.5845, 1.5845, 1.5845], [1.5845, -1.5845, 1.5845], [1.5845, 1.5845, -1.5845]], "atoms, Å": ["W 0 0 0"], "supercell, in primitive vectors": [[4, 0, 0], [0, 4, 0], [0, 0, 4]]}, "the jump's two sites, Å": [[0.0, 0.0, 0.0], [1.5845, 1.5845, 1.5845]], "the atom and its nearest at the start, from its first site": ["Ni 0.008 0.005 0.005", "W 1.585 -1.561 -1.561", "W -1.562 -1.56 1.586", "W -1.561 1.586 -1.563", "W 1.584 1.584 -1.572", "W 1.583 -1.572 1.584", "W -1.572 1.584 1.583", "W -1.584 -1.584 -1.583", "W 3.11 0.028 0.028", "W 0.027 0.027 3.11", "W 0.027 3.111 0.027", "W -0.006 -3.14 -0.004", "W -0.006 -0.005 -3.14", "W -3.139 -0.006 -0.005", "W 3.143 3.142 0.005", "W 0.004 3.142 3.143", "W 3.144 0.004 3.145"], "the atom and its nearest at the top, from its first site": ["Ni 0.792 0.792 0.792", "W 3.171 0 0.001", "W -1.587 1.585 1.584", "W 1.584 1.585 -1.587", "W 0 -0.001 3.171", "W 1.586 -1.587 1.585", "W -0.001 3.172 -0.001", "W -1.535 -1.534 1.553", "W 3.119 3.118 0.032", "W 3.12 0.033 3.12", "W 0.032 3.119 3.119", "W 1.552 -1.535 -1.535", "W -1.535 1.552 -1.536", "W 1.59 4.74 1.589", "W -0.006 -3.155 -0.005", "W 4.74 1.59 1.59", "W 1.59 1.59 4.74", "W -3.156 -0.006 -0.005", "W -0.006 -0.006 -3.156", "W 3.172 3.172 3.171", "W -1.587 -1.588 -1.586"]}, "notes_on_the_results": {"doubts": ["The search found moments, which the wind's runs have, but the path was relaxed without them."]}, "run_times": ["r²SCAN relaxation of the perfect crystal (1 atoms): 5 s on 8 vCPUs (AMD EPYC).", "r²SCAN relaxations and nudged elastic band in the DFT code (63 atoms): 7,728 s on 16 vCPUs (AMD EPYC 9755).", "r²SCAN single points along a jump, with their models in local orbitals, in the DFT code (63 atoms): 3,229 s on 16 vCPUs (AMD EPYC).", "PBEsol stresses of the perfect crystal, for its volume, in the DFT code (1 atoms): 7 s on 8 vCPUs (AMD EPYC).", "PBEsol single points along a jump, with their models in local orbitals, in the DFT code (63 atoms): 1,510 s on 16 vCPUs (AMD EPYC).", "RPBE stresses of the perfect crystal, for its volume, in the DFT code (1 atoms): 7 s on 8 vCPUs (AMD EPYC).", "RPBE single points along a jump, with their models in local orbitals, in the DFT code (63 atoms): 3,003 s on 16 vCPUs (Intel Xeon).", "r²SCAN residual resistivity in the DFT code (63 atoms): 424 s on 16 vCPUs (Intel Xeon 6975P-C)."]}